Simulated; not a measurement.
{"formula": "Y4As3P", "space_group": "Cmmm", "property": "orbital make-up of the electronic states", "method": {"name": "r²SCAN, with Löwdin's projections of the states", "program": "our DFT code", "known_error": "In our tests on 61 crystals, our DFT code and VASP agreed within 0.05 eV on a centre and 1 point on a share nine times in ten, but another choice of orbitals often changes a share by 10 to 60% of itself, and typically moves a centre by 0.1 eV, or by 0.3 for an early metal's d and 0.7 for a metal's p."}, "notes": ["Our DFT code projects the states on free atoms' orbitals, made orthogonal by Löwdin's method, and our own script averages over energy, so counts and shares are approximate.", "A shell's centre is the mean energy of the middle 80% of its filled states, over all its element's atoms, and its marks are the means around their 10% and 90% points. Its count includes its share of the bonds, so a formally empty shell has one too.", "Energies are from the Fermi level, and states are counted down to −17 eV. A shell may have gaps between its marks, so its centre is a mean and needn't be a level. Weight in a distant band can pull a mark far out, and the centre too.", "Densities of states are of both spins, and are converged to about 5%, except beside narrow peaks and in dips. Those at the Fermi level are averaged over about 0.1 eV, so beside a steep edge they take in its tail.", "The rest of the states lies in shells that aren't named, such as most elements' outer s, or in no orbital, as between the atoms. Most metals' empty p shells aren't projected on, so their neighbours' counts and shares take in part of that weight.", "The d shell of Y is wide enough to take in part of the neighbours' states, so its weight in the filled states and at the Fermi level can be too high."], "structure": {"cell": {"a": 8.189, "b": 11.579, "c": 4.093}, "sites": [["Y", "4g", 0.2461, 0, 0], ["Y", "4j", 0, 0.248, 0.5], ["As", "2c", 0.5, 0, 0.5], ["As", "4e", 0.25, 0.25, 0], ["P", "2d", 0, 0, 0.5]], "relaxed_in": "r²SCAN", "starting_structure": "a calculated one from the Alexandria database"}, "values": {"filled_shells": {"Y 4d": {"electrons_per_atom": 1.9, "centre_eV": null, "lower_mark_eV": null, "upper_mark_eV": -1.3}, "As 4s": {"electrons_per_atom": 1.5, "centre_eV": -10.33, "lower_mark_eV": -10.8, "upper_mark_eV": -9.7}, "As 4p": {"electrons_per_atom": 4.0, "centre_eV": -2.23, "lower_mark_eV": -3.6, "upper_mark_eV": -1.1}, "P 3p": {"electrons_per_atom": 4.0, "centre_eV": -2.34, "lower_mark_eV": -3.6, "upper_mark_eV": -1.3}}, "states_at_the_fermi_level_per_eV_per_atom": 0.075, "mean_states_per_eV_per_atom_in_ranges_from_the_fermi_level": {"−1.5 to 0 eV": 0.35, "−0.3 to 0 eV": 0.064, "0 to 0.3 eV": 0.072, "0 to 1.5 eV": 0.18}, "shares_at_the_fermi_level_percent": {"Y 4d": 50, "As 4p": 37, "P 3p": 11, "the rest": 2}, "states_at_the_fermi_level_per_eV_per_atom_of_its_element": {"Y 4d": 0.075, "As 4s": 0.0, "As 4p": 0.074, "P 3p": 0.063}}, "ground_state": {"method": "r²SCAN", "program": "our DFT code", "energy_above_hull_meV_per_atom": 4, "magnetic_order": "none"}, "notes_on_the_results": {"notes": ["Part of Y 4d lies far down, among the s bands, which pull its lower mark down to −9.0 eV, and can pull its centre too, which comes out at −2.82 eV, so neither is given as a value.", "Within 1.5 eV of the Fermi level the density of states, per eV and atom and averaged over about 0.1 eV, is highest (0.86) at the lower end of that range. Within 1.5 eV of the Fermi level it is lowest (0.060) at −0.05 eV."]}, "run_times": {"this_property": ["Our DFT code, r²SCAN single point with density of states (8 atoms, 324 k-points, 1,600-point k-mesh for the density of states): 22 s on 16 vCPUs (AMD EPYC)."]}}